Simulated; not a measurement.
{"formula": "C10H12N4O4", "space_group": "P2_1", "property": "relaxed structure and formation energy", "method": {"name": "r²SCAN+rVV10", "program": "dft", "known_error": "On molecular and organic crystals with hydrogen in our tests, none with a Hubbard U, it put 14 formation energies 0.1 eV per atom below their measured enthalpies, and made volumes 5% too small, on average. Its competing phases and elements may have used any of our builds. Put on one zero, their energies agreed within 0.13 meV per atom in nine of ten, but about one magnetic run in fifty ended in another state."}, "notes": ["The hull is built from a list of measured and predicted phases of these elements, in the same method. Most of those were relaxed by a learned potential and then loosely by DFT, which in a few left the potential's cell as it was.", "The formation energy leaves out zero-point energy, which matters with so much hydrogen, and in our tests those of compounds rich in N–H bonds lay 0.06 to 0.19 eV per atom below their measured enthalpies.", "The cohesive energy is relative to free atoms, and not to free molecules.", "An organic compound can lie far above the hull and still keep, since its bonds change only over high barriers.", "The groups are judged by their atoms' distances, and leave out bonds to metals.", "A label such as C1 counts that element's sites, in the structure's order.", "The formation energy is relative to graphite, H₂ molecules, O₂ molecules and N₂ molecules.", "In a crystal of molecules, the gap in r²SCAN+rVV10 was typically 35 to 45% narrower than by G₀W₀ in our tests."], "structure": {"cell": {"a": 4.883, "b": 9.269, "c": 11.198, "beta": 92.27}, "sites": [["C", "2a", 0.0145, 0, 0.3144], ["C", "2a", 0.0174, 0.6462, 0.0508], ["C", "2a", 0.1179, 0.5906, 0.5902], ["C", "2a", 0.2144, 0.4775, 0.7795], ["C", "2a", 0.2535, 0.8307, 0.693], ["C", "2a", 0.2974, 0.6816, 0.2102], ["C", "2a", 0.3336, 0.6783, 0.6629], ["C", "2a", 0.3677, 0.8328, 0.0338], ["C", "2a", 0.4036, 0.264, 0.6634], ["C", "2a", 0.433, 0.7929, 0.1542], ["H", "2a", 0.0308, 0.1634, 0.4543], ["H", "2a", 0.0313, 0.4295, 0.2203], ["H", "2a", 0.1027, 0.9008, 0.3513], ["H", "2a", 0.0801, 0.7724, 0.9017], ["H", "2a", 0.156, 0.0943, 0.9952], ["H", "2a", 0.1451, 0.4698, 0.8707], ["H", "2a", 0.1749, 0.0611, 0.2725], ["H", "2a", 0.2263, 0.8925, 0.6098], ["H", "2a", 0.2973, 0.5544, 0.4383], ["H", "2a", 0.2847, 0.2859, 0.5823], ["H", "2a", 0.4182, 0.88, 0.7483], ["H", "2a", 0.4753, 0.1822, 0.385], ["O", "2a", 0.0047, 0.8287, 0.7558], ["O", "2a", 0.2348, 0.4968, 0.5067], ["O", "2a", 0.385, 0.5994, 0.7737], ["O", "2a", 0.4775, 0.9244, 0.972], ["N", "2a", 0.0857, 0.6056, 0.1598], ["N", "2a", 0.1431, 0.7515, 0.9901], ["N", "2a", 0.3765, 0.345, 0.7628], ["N", "2a", 0.4036, 0.6642, 0.3239]], "relaxed_in": "r²SCAN+rVV10", "before_relaxation": {"source": "a measured one from the Crystallography Open Database", "space_group": "P2_1", "cell": {"a": 4.972, "b": 9.379, "c": 11.326, "beta": 92.18}, "sites": [["C", "2a", 0.0132, 0, 0.3119], ["C", "2a", 0.0326, 0.6433, 0.0577], ["C", "2a", 0.1129, 0.5921, 0.5939], ["C", "2a", 0.2152, 0.4764, 0.7793], ["C", "2a", 0.2539, 0.8272, 0.6969], ["C", "2a", 0.3093, 0.6818, 0.2141], ["C", "2a", 0.3293, 0.6766, 0.6649], ["C", "2a", 0.3688, 0.8319, 0.0389], ["C", "2a", 0.3989, 0.2664, 0.6616], ["C", "2a", 0.4381, 0.7917, 0.1579], ["H", "2a", 0.018, 0.158, 0.446], ["H", "2a", 0.035, 0.412, 0.221], ["H", "2a", 0.088, 0.912, 0.347], ["H", "2a", 0.097, 0.761, 0.926], ["H", "2a", 0.115, 0.102, 0.98], ["H", "2a", 0.139, 0.471, 0.859], ["H", "2a", 0.159, 0.059, 0.276], ["H", "2a", 0.229, 0.884, 0.624], ["H", "2a", 0.287, 0.541, 0.459], ["H", "2a", 0.289, 0.289, 0.591], ["H", "2a", 0.396, 0.872, 0.742], ["H", "2a", 0.497, 0.177, 0.376], ["O", "2a", 0.0107, 0.8237, 0.761], ["O", "2a", 0.2228, 0.5002, 0.5085], ["O", "2a", 0.3836, 0.597, 0.7732], ["O", "2a", 0.4705, 0.9249, 0.9785], ["N", "2a", 0.1015, 0.6038, 0.1653], ["N", "2a", 0.1515, 0.7492, 0.9965], ["N", "2a", 0.3733, 0.3455, 0.761], ["N", "2a", 0.4139, 0.666, 0.3273]]}}, "values": {"formation_energy_eV_per_atom": -0.313, "energy_above_hull_meV_per_atom": 222, "cohesive_energy_eV_per_atom": 4.84, "band_gap_eV": 3.92, "gap_is_direct": false, "least_direct_gap_eV": 3.95, "density_g_per_cm3": 1.65, "volume_Å3_per_atom": 8.44, "magnetic_order": "none", "covalent_groups_of_non_metals_per_formula_unit": {"C10H12N4O4": 1}, "dimensions_of_bonding": 0, "is_polar": true, "nearest_neighbours_Å": {"H–O": 0.99, "H–N": 1.04, "C–H": 1.08, "C–O": 1.23, "C–N": 1.31}, "neighbours": {"C1": "2 H at 1.09 Å (109° apart) and 2 C at 1.52 Å (C–C–C 104°)", "C2 and C9": "1 H at 1.08 to 1.09 Å and 2 N at 1.31 to 1.35 Å (N–C–N 113 to 125°)", "C3 and C7": "1 H at 1.10 Å, 1 O at 1.41 to 1.45 Å and 2 C at 1.51 to 1.54 Å", "C4": "1 H at 1.09 Å, 1 O at 1.41 Å, 1 N at 1.48 Å and 1 C at 1.52 Å", "C5": "2 H at 1.10 Å (109° apart), 1 O at 1.43 Å and 1 C at 1.51 Å (O–C–C 109°)", "C6": "2 N at 1.36 and 1.37 Å and 1 C at 1.39 Å", "C8": "1 O at 1.23 Å, 1 N at 1.40 Å and 1 C at 1.42 Å", "C10": "1 N at 1.38 Å and 2 C at 1.39 and 1.42 Å", "H1, H3, H5, H6, H7, H8, H10, H11 and H12": "1 C at 1.08 to 1.10 Å", "H2": "1 O at 0.99 Å, facing 1 N at 1.79 Å (O–H···N 173°)", "H4": "1 N at 1.04 Å, facing 1 O at 1.74 Å (N–H···O 172°)", "H9": "1 O at 0.99 Å, facing 1 N at 1.73 Å (O–H···N 177°)", "O1 and O2": "1 H at 0.99 Å and 1 C at 1.41 to 1.43 Å", "O3": "2 C at 1.41 and 1.45 Å (111° apart)", "O4": "1 C at 1.23 Å", "N1 and N4": "2 C at 1.31 to 1.37 Å (105 to 114° apart)", "N2": "1 H at 1.04 Å and 2 C at 1.35 and 1.40 Å (C–N–C 125°)", "N3": "3 C (1 at 1.35, 1 at 1.38 and 1 at 1.48 Å)"}, "lowest_mixture_of_other_formulas": [{"formula": "NH4CH2O2N", "space_group": "Ibam", "share_of_atoms": 0.733, "formation_energy_eV_per_atom": -0.731, "structure_is_from": "the Materials Project"}, {"formula": "C", "share_of_atoms": 0.267}], "energy_above_that_mixture_meV_per_atom": 222}, "measured": ["Measured at 100 K: a = 4.972 Å, b = 9.379 Å, c = 11.326 Å and β = 92.18° (Marfurt et al., Acta Crystallographica C, 1996; COD 2004617). The relaxed volume is 4.0% smaller. In the measured cell, the relaxed fractional coordinates put every atom but H within 0.11 Å of its measured place, and every H within 0.31 Å. A measured place of H is often rough, above all where it was found with X-rays, which hardly see H and put it too near the atom that it is bonded to."], "notes_on_the_results": {"notes": ["DFT reaches this structure both by itself and after a learned potential has taken the relaxation's first steps. No distortion of lower symmetry was looked for, except any that an order of spins or orbitals brings, so the crystal may be unstable against one.", "The strongest bonds, judged by their lengths, form separate C₁₀H₁₂O₄N₄ groups, and the shortest contact between those is H–N at 1.73 Å. Between atoms other than H it is O–N at 2.72 Å.", "Another structure of this formula, a measured one (COD 1571264) in space group Ibam, made of separate C₅H₆O₂N₂ molecules, lies 67 meV per atom below the crystal. That structure has a formation energy of −0.380 eV per atom and 8.6 Å³ per atom, and is listed with 60 atoms in its primitive cell. On its own mesh of k-points, that structure's gap is 3.6 eV in r²SCAN+rVV10.", "No moments survive from a start with parallel spins.", "The band gap is indirect, from the zone-boundary point k = (0.5, 0, −0.5) to a point near k = (0.5, 0.33, 0). The least direct gap lies at a point near k = (0.5, 0.11, −0.5). Here k is in the reciprocal axes of the conventional cell."]}, "run_times": {"relaxation_and_ground_state": ["The learned potential PET-MAD, first guess at the structure, which DFT may not use (60 atoms): 65 s on 4 vCPUs (AMD EPYC).", "r²SCAN+rVV10 single point, 2 runs (60 atoms, 20 k-points, spin-polarised): 26 to 27 s each on 16 vCPUs (Intel Xeon).", "r²SCAN+rVV10 relaxation, 4 runs (60 atoms): from 23 s (16 k-points, 12 steps) to 75 s (20 k-points, 14 steps) on 16 vCPUs (Intel Xeon), summing to 2.5 min.", "r²SCAN+rVV10 single point with band energies, 2 runs (60 atoms, 20 k-points): 35 s (bands at 75 k-points) and 37 s (bands at 31 k-points) on 16 vCPUs (Intel Xeon).", "Together these used 77 vCPU-minutes."]}}